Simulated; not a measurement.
{"formula": "Na2ZnGe2Se6", "space_group": "I4/mcm", "property": "relaxed structure and ground state", "method": {"name": "HSEsol", "program": "dft", "in_general": "The crystal is relaxed with density functional theory in a plane-wave PAW code, using HSEsol, a hybrid of PBEsol with a quarter of exact exchange at short range, with spin. DFT starts from a learned potential's guess (PET-MAD or PET-OMat) where that lies near the starting structure, and from the starting structure too where the guess goes far. A few collinear magnetic orders are tried wherever a moment survives, and the relaxation keeps the starting symmetry unless such an order lowers it. All this is at 0 K, for perfectly ordered crystals, without zero-point energy, spin–orbit coupling, a Hubbard U or long-range dispersion forces. Here r²SCAN relaxes each crystal first and searches its magnetic orders. HSEsol then relaxes it again on a coarser k-mesh, and its energy is corrected to the usual mesh by the change that r²SCAN shows between the two. In HSE06, where we tested it, that leaves an error of about 2 meV per atom in an insulator, and up to 20 in a metal. Where both functionals give a crystal no moments and a gap of over 0.15 eV, and r²SCAN shows that the coarser mesh displaces its structure, that is corrected in the same way.", "caveats": ["HSEsol keeps HSE06's screening length, which HSE06's authors chose partly by its agreement with 13 solids' measured band gaps, and this crystal may have been among them."]}, "values": {"volume_Å3_per_atom": 25.61, "density_g_per_cm3": 4.31, "formation_energy_eV_per_atom": -0.718, "band_gap_eV": 2.29, "least_direct_gap_eV": 2.44, "magnetic_order": "none"}, "structure": {"cell": {"a": 7.765, "c": 18.689}, "sites": [["Na", "8f", 0, 0, 0.1198], ["Zn", "4b", 0, 0.5, 0.25], ["Ge", "8g", 0, 0.5, 0.085], ["Se", "8h", 0.1621, 0.6621, 0], ["Se", "16l", 0.1673, 0.6673, 0.3386]], "relaxed_in": "HSEsol", "starting_structure": "a measured one from the Crystallography Open Database", "before_relaxation": {"space_group": "I4/mcm", "cell": {"a": 7.757, "c": 18.734}, "sites": [["Na", "8f", 0, 0, 0.1171], ["Zn", "4b", 0, 0.5, 0.25], ["Ge", "8g", 0, 0.5, 0.0853], ["Se", "8h", 0.1623, 0.6623, 0], ["Se", "16l", 0.1683, 0.6683, 0.3386]]}}, "measured": ["Measured at an unlisted temperature: a = 7.757 Å and c = 18.734 Å (Zhou et al., Dalton Transactions, 2016; COD 7038847). The relaxed volume is the same. In the measured cell, the relaxed fractional coordinates put every atom within 0.06 Å of its measured place."], "notes_on_the_results": {"notes": ["Relaxed Na₂ZnGe₂Se₆: space group I4/mcm, 22 atoms in the primitive cell, 25.61 Å³ per atom, 4.31 g/cm³", "Neighbours: Na has 8 Se (4 at 2.99 and 4 at 3.67 Å). Zn has 4 Se at 2.47 Å [ZnSe₄ tetrahedron, angles 96 to 117°]. Ge has 4 Se (2 at 2.33 and 2 at 2.39 Å) [GeSe₄ tetrahedron, angles 96 to 114°]. Se1 has 2 Ge at 2.39 Å (84° apart) and 4 Na at 3.67 Å. Se2 has 1 Ge at 2.33 Å, 1 Zn at 2.47 Å (Ge–Se–Zn 80°) and 2 Na at 2.99 Å. The shortest Zn–Ge distance is 3.08 Å, Ge–Ge 3.18 Å and Na–Ge 3.94 Å.", "Formation energy: −0.718 eV per atom, from bcc Na (space group Im-3m), hcp Zn (space group P6_3/mmc), Ge (space group Fd-3m) and trigonal Se (space group P3_121).", "Magnetism: no moments.", "r²SCAN had relaxed the crystal to 26.51 Å³ per atom.", "Band gap (HSEsol): 2.29 eV, indirect, from a point near k = (0.22, 0.22, 0) to the zone-boundary point k = (0, 0, 1). The least direct gap is 2.44 eV, at the zone-boundary point k = (0, 0, 1). On this structure r²SCAN's gap is 1.76 eV, and its least direct gap is 1.89 eV. Here k is in the reciprocal axes of the conventional cell."]}, "run_times": {"this_calculation": ["r²SCAN single point, 4 runs (22 atoms): from 11 s (9 k-points) to 24 s (75 k-points) on 4 vCPUs (AMD EPYC), summing to 65 s.", "r²SCAN relaxation (22 atoms, 16 k-points, 5 steps): 15 s on 4 vCPUs (AMD EPYC).", "HSEsol relaxation (22 atoms, 9 k-points, 6 steps): 4.0 min on 16 vCPUs (AMD EPYC).", "r²SCAN single point with band energies, 2 runs (22 atoms, 3×3×3 k-mesh): 15 s (bands at 41 k-points) and 20 s (bands at 17 k-points) on 16 vCPUs (Intel Xeon).", "HSEsol single point with band energies (22 atoms, 3×3×3 k-mesh, bands at 5 k-points): 96 s on 32 vCPUs (AMD EPYC).", "Together these used 2.2 vCPU-hours."]}}